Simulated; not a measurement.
{"formula": "Nb2Ir2InSb", "space_group": "I-42d", "property": "quasiparticle band gap", "method": {"name": "G₀W₀ from r²SCAN, without phonons or spin–orbit coupling, but for the values that name the coupling", "program": "dft", "known_error": "In our tests on nine compounds of Fe, Co, Ni, Ru or Pt without moments, whose gaps are under 3 eV, G₀W₀ from r²SCAN missed the measured gap by 0.25 eV on average, and was usually too wide."}, "notes": ["For the gap with spin–orbit coupling, each band edge is moved as the coupling moves it in r²SCAN.", "The DFT code gives the quasiparticle levels, and our own scripts extrapolate them in plane waves and k-points and interpolate them onto a denser mesh of k-points.", "Coordinates of k are in the reciprocal axes of the conventional cell."], "caution": "Some of these results are doubtful; see the notes after them.", "structure": {"cell": {"a": 6.198, "c": 12.418}, "sites": [["Nb", "8c", 0, 0, 0.2465], ["Ir", "8d", 0.2589, 0.25, 0.125], ["In", "4a", 0, 0, 0], ["Sb", "4b", 0, 0, 0.5]], "relaxed_in": "r²SCAN", "starting_structure": "a calculated one from the Open Quantum Materials Database"}, "values": {"band_gap_eV": 0.7, "gap_type": "indirect, but nearly direct", "valence_top_at": "Γ", "conduction_bottom_at": "zone-boundary point k = (0, 0, 1)", "least_direct_gap_eV": 0.72, "least_direct_gap_at": "Γ", "numerical_error_eV": 0.06, "quasiparticle_weight_at_valence_top": 0.78, "quasiparticle_weight_at_conduction_bottom": 0.74, "gap_between_the_same_states_in_r²SCAN_eV": 0.58, "gap_between_the_same_states_with_bare_exchange_eV": 6.2, "band_gap_with_spin_orbit_eV": 0.72, "least_direct_gap_with_spin_orbit_eV": 0.75}, "ground_state": {"method": "r²SCAN", "program": "dft", "energy_above_hull_meV_per_atom": 0, "band_gap_eV": 0.54, "band_gap_with_spin_orbit_eV": 0.56, "magnetic_order": "none"}, "notes_on_the_results": {"notes": ["Other k-points, in another valley or along a flat band, lie so near an edge in energy that whether the gap is direct is too close to tell. Taken at face value, the conduction band is 0.02 eV higher at Γ than at the zone-boundary point k = (0, 0, 1).", "In r²SCAN the conduction-band bottom is at Γ, where G₀W₀'s band is too near its own bottom to tell which is lower.", "On 75 k-points, with the screening and the empty bands cut off at 100 eV, G₀W₀'s gap is an unconverged 0.82 eV. Extrapolating the mesh, from 32 and 75 points, changes that by −0.01 eV. Extrapolating the basis, by runs with harder PAW files and cutoffs of up to 260 eV on a coarser mesh, and by a remainder that is fitted to higher cutoffs in small cells, changes it by −0.11 eV. The numerical error is about ±0.06 eV, mostly from the basis."]}, "run_times": {"this_property": ["G₀W₀@r²SCAN quasiparticle energies with their ground state, 3 runs (12 atoms): from 16 s (32 k-points, 630 bands, 100 eV screening cutoff) to 83 s (75 k-points, 630 bands, 100 eV screening cutoff) on 16 vCPUs, summing to 2.4 min.", "G₀W₀@r²SCAN quasiparticle energies with their ground state, 3 runs (12 atoms, 4 k-points): from 15 s (630 bands, 100 eV screening cutoff) to 62 s (1,278 bands, 165 eV screening cutoff) on 4 vCPUs (Intel Xeon), summing to 1.8 min.", "r²SCAN single point with band energies (12 atoms, 5×5×5 k-mesh, bands at 15 k-points): 23 s on 4 vCPUs (Intel Xeon).", "r²SCAN+SOC single point with band energies (12 atoms, 75 k-points, with a search for the band edges over many further k-points): 23 s on 16 vCPUs (AMD EPYC).", "Together these used 53 vCPU-minutes."]}}